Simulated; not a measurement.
{"formula": "W3Fe3N", "space_group": "Fd-3m", "property": "dilute substitutional solute", "of": {"solute": "V"}, "method": {"name": "r²SCAN supercell, relaxed in a fixed cell and corrected for its strain", "program": "dft", "known_error": "In pure non-magnetic metals, plain r²SCAN missed 22 measured heats of solution by 0.13 eV on average and up to 0.5, 32 changes of volume by 0.6 Å³ and up to 3.8, with transition metals' the worst, and 18 bindings with a vacancy by 0.07 eV and up to 0.2, and all three heats at saturation were 0.3 to 0.7 eV too high; no compound was checked; no magnet was checked in this functional."}, "notes": ["One atom of V took the place of one of W or Fe or N in a ferromagnetic supercell of 112 atoms that repeats every 11.1 Å, and the atoms were relaxed in the fixed cell. Each of four unlike sites was calculated.", "An element's sites are numbered in the order in which the structure lists them.", "The values leave out spin–orbit coupling.", "The remaining notes are on the crystal's structure and ground state.", "r²SCAN can give a metal moments that are too large, or that the real one lacks, and can choose the wrong order.", "r²SCAN puts the magnetic metals Cr, Fe and Co too low in energy beside many of their compounds, so this crystal's energy above the hull may be too high."], "caution": "Some of these results are doubtful; see the notes after them.", "structure": {"origin_choice": 2, "cell": {"a": 11.128}, "sites": [["W", "48f", 0.4282, 0.125, 0.125], ["Fe", "16c", 0, 0, 0], ["Fe", "32e", 0.2069, 0.2069, 0.2069], ["N", "16d", 0.5, 0.5, 0.5]], "relaxed_in": "r²SCAN", "starting_structure": "a calculated one from the Materials Project"}, "values": {"replaces": "W", "heat_of_solution_from_its_element_eV": -0.9, "chemical_potential_of_the_replaced_atom_for_that_heat_from_its_element_eV": 0.0, "heat_of_solution_at_saturation_eV": 0.85, "change_of_volume_Å3_per_solute_atom": -1.6, "solute_moment_μB": 0.5}, "ground_state": {"method": "r²SCAN", "program": "dft", "energy_above_hull_meV_per_atom": 92, "magnetic_order": "ferromagnetic"}, "notes_on_the_results": {"notes": ["Its heat of solution on W is −0.90 eV, counted from bcc V (space group Im-3m), so dissolving it gives off heat. By these energies the host lies above a mixture of other phases, and so can't grow in equilibrium. The conditions that those would set stand in for its growth, with a chemical potential, counted from the element at 0 K, of 0.00 eV for W. Those conditions are richer in its gas than 1 bar at 1000 K, so that limit isn't kept here. The heat would be −0.44 eV on Fe1, −0.35 eV on Fe2 and 3.43 eV on N. At saturation the heat on W is 0.85 eV, with chemical potentials, counted from the elements at 0 K, of −1.75 eV for V and 0.00 eV for W, in equilibrium with elemental W, solid WN from OQMD and solid VN from the Materials Project. That heat depends on how stable solid WN really is, for which only a predicted structure was used. The higher the heat at saturation, the less dissolves. The host lies 92 meV per atom above its competing phases of other formulas, and is taken as level with them for the chemical potentials, which is a convention: setting them by the host and some of those phases could move a heat by many times that much.", "With the V on W, relaxing moves the nearest atoms: 2 N by 0.03 Å inwards. The V ends 0.07 Å off the site, and as nearest neighbours has 2 N at 2.07 Å. By the cell's stress and the host's bulk modulus, each atom of V would shrink the crystal by 1.6 Å³, or 13% of a mean atom's volume. The V has a moment of 0.53 μB, along the host's. It changes the crystal's net moment by +1.03 μB.", "On Fe1 the V would change the volume by +2.1 Å³, has a moment of 0.86 μB against the host's, and has 6 Fe at 2.41 Å and 6 W at 2.81 Å. On Fe2 it would change the volume by +0.9 Å³, has a moment of 0.79 μB against the host's, and has 6 Fe at 2.38 to 2.53 Å and 6 W at 2.73 to 2.81 Å. On N it would change the volume by +10.4 Å³, ends 1.21 Å off the site, has a moment of 0.74 μB along the host's, and has 3 W at 2.29 Å.", "No site between the atoms was calculated. Each cell was relaxed again after the V had been pushed 0.3 Å off its place, so that no symmetry could hold it. That lowered the cell's energy by 0.97 eV for the lone V on N, and the results above are for that form. A lower form may still have been missed. Zero-point motion and the entropy of vibrations are left out."]}, "run_times": {"this_property": ["Choice of a supercell, 2 runs: 1 to 2 s each on 16 vCPUs.", "r²SCAN single point (28 atoms, 432 k-points, spin-polarised): 1.8 min on 4 vCPUs (Intel Xeon Platinum 8488C).", "r²SCAN single point, 16 runs (spin-polarised): from 13 s (28 atoms, 432 k-points) to 14 min (112 atoms, 108 k-points) on 16 vCPUs, summing to 77 min.", "r²SCAN single point (112 atoms, 108 k-points, spin-polarised): 34 min on 32 vCPUs (Intel Xeon).", "r²SCAN relaxation in a fixed cell, 13 runs (112 atoms, 3×3×3 k-mesh, spin-polarised): from 92 s (6 steps) to 37 min (7 steps) on 16 vCPUs, summing to 2.1 h.", "Together these used 73 vCPU-hours.", "Its runs, timed or not, include those on the perfect crystal, but not any shared ones behind its elements' energies and its competing phases."]}}